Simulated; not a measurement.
{"film": "amorphous InGaZnO₄ of low density (5.53 g/cm³)", "defect": "one H in an oxygen vacancy", "series": "Single H atoms in oxygen vacancies in amorphous InGaZnO₄ of low density (5.53 g/cm³), from site to site", "method": "Plane-wave PAW DFT in our DFT code, at the one k-point (¼, ¼, ¼) and at the film's own fixed lattice. r²SCAN found the structures, with the middle of a smooth cutoff at 330 eV in the searches and then at 540 eV. HSE06, DD-PBE0 and HISS are single points at those structures, at 510 eV. DD-PBE0 has 1/ε∞ = 0.292 of exact exchange, by the film's calculated ε∞, and HISS is a double range-separated hybrid. An even number of electrons was relaxed without spin, and then tested for a lower magnetic state in r²SCAN, but in the hybrids only at saddles with a narrow gap. \"HSE06, relaxed\" is no single point, but has each structure converged again in HSE06. At each charge DFT relaxed starting structures about the site, and for a full shell that stayed there a learned potential proposed more. The lowest form at the site was taken, which needn't be the lowest in the cell. Where hops were searched, it then settled, step by step, into any lower minimum that it reaches with its electrons kept, either over less than 0.2 eV or, if that minimum is no hop away, by a way no higher than its lowest hop. Values are for the settled form unless they say otherwise. Only forms with the H on metal were searched, and a hydroxyl beside trapped electrons may lie lower. Further electrons count as the defect's if a metal within 4.2 Å of the H has a good share of them, so their trap may be a new bond beside it. Some starts at −1 moved metals or an O by 1 to 3 Å to make room for one, and how fast such a form arises is unknown. The learned potential followed up only the first round of those starts, and only where that gave a new or lower form. A formation energy has the Fermi level at the conduction edge, counts O from ½O₂ and H from ½H₂ at rest, and has Kumagai and Oba's correction for a charge's images. A level (q/q′) is the Fermi level at which those charges tie. Levels are counted from the same method's conduction edge in the perfect cell, with its atoms at rest, so a negative one is in the gap and a positive one in the band. That edge is at Γ, from a 2×2×2 mesh. Electrons that spread over more than a quarter of the atoms are the band's, and give no value. Atoms' shares and charges, lengths and harmonic wavenumbers are r²SCAN's. A free energy adds the ideal gas and three modes for each atom that comes or goes, and no other change in the film's vibrations or edges. To see whether the glass itself had relaxed, each full shell's form was undone, with any missing O put back in the best of up to 25 holes. A form one hop away wasn't, and may include such a gain. It's the end of one of the lowest few hops, and others may end lower. In, Ga and Zn count as bonded to O within 2.65, 2.35 and 2.5 Å, and to H within 2.45, 2.2 and 2.25. A bond to O is broken or made if it passes that by 0.15 Å on both sides. Coordinates are in Å from the O, the vacant site, the H or the middle of two H.", "film's_making": "The film is modelled by 8 cubic, periodic and stoichiometric cells of 168 atoms, with no surface and no hydrogen of their own. A learned potential cooled each from a melt, at 10 K/ps from 1,900 to 700 K, in a swollen box that it then released, which left it less dense, with wider voids. r²SCAN relaxed the cells to zero pressure, though a cube keeps a shear stress of about 1 GPa, and aged them: it put a vacancy (neutral, and +2) or a proton at each O, or a hydride beside each metal atom, relaxed, undid that and relaxed again, and kept any form that was over 0.04 eV lower with no O–O or metal–metal bond. A wider search can still find lower ones. A sputtered or ALD film isn't made so, and its structure may differ.", "known_errors": "At 34 sites r²SCAN's search was repeated with twice the effort and another seed. Of their 60 forms, 49 kept their energy within 0.05 eV. Seven came out lower, by up to 0.4 eV (about 30% of r²SCAN's gap), and four higher, by up to 0.75. Forms in five compositions were relaxed again in cells eight times as large, in r²SCAN at the lower cutoff and with no new search. Some bare vacancies then gave their electrons to the band, and fell by 0.4 to 1.5 eV (30% of r²SCAN's gap or more), so the small cell can hold forms that a film wouldn't. They were all three neutral ones whose filled level lay within 0.3 eV of the conduction edge, three of 13 from there to 0.7, and seven of nine at +1 within 0.6, but none of 13 deeper forms. With electrons kept at the defect, 39 levels moved by 0.05 eV (root mean square; 4% of that gap), and 81 formation energies by 0.06, but 20 others, in which more than five atoms move over 0.5 Å, by 0.18 (15%). At the same structures, 16 r²SCAN levels differed in VASP by 0.04 eV, and 40 formation energies by 0.07 (root mean squares; 3 and 5% of the gap). From each method's conduction edge, 29 levels lay on average 0.57 eV higher in r²SCAN than in the RPA with G₀W₀'s edge, and 0.40 higher in HSE06 (19 and 14% of G₀W₀'s gap). DD-PBE0's and HISS's differed from the RPA's by 2 and 5% of it (root mean squares), though their gaps are 17% wider. Those tests were made before starts that rearrange the film were added at −1. With about twice the starts, that form's energy then stayed within 0.05 eV at 11 of 16 sites, fell at two, by up to 0.7 eV (about half of r²SCAN's gap), and rose at three, by up to 0.5. In cells eight times as large, 20 forms with two electrons trapped beside one H were relaxed again too. Five of the nine whose filled level lay over r²SCAN's conduction edge or within 0.3 eV of it gave them to the band, but none of 11 deeper ones. With their electrons kept, their levels moved by 0.05 eV (root mean square; 3% of r²SCAN's gap). ", "lab_check": "We found no measured thermodynamic level or formation energy of this defect in an amorphous film, so those and their trends with composition are unchecked. In crystalline ZnO, r²SCAN makes H on an O site a shallow donor, as is observed. Five of hydrogen's harmonic wavenumbers in crystalline ZnO and In₂O₃ were 5.3% from measured ones in r²SCAN (root mean square, with the stretches' anharmonicity taken out), which just misses our bar of 5%. This defect's two were 8% low and 5% high. HSE06's gap of amorphous InGaZnO₄ is 21% under measured ones, and DD-PBE0's and HISS's are 8 to 9% over.", "cell": {"atoms": "In24 Ga24 Zn24 O96", "side_Å": 13.14, "film's_density_g/cm³": 5.53}, "site": "cell 7, site 136 (InGaZn), an O that was chosen at random, apart from its cell's others", "that_O_in_the_perfect_film": {"its_metals_(and_how_many_O_each_has)": "Ga at 1.86 Å (4 O), Zn at 1.96 Å (4 O), In at 2.11 Å (5 O)", "Bader_charge_e": -1.29, "electron's_potential_energy_over_the_mean_at_O_eV": -0.02, "atoms_within_3.5_Å_xyz": "O 0.00 0.00 0.00; Ga 1.07 0.96 -1.18; Zn 0.25 0.92 1.72; In -1.91 -0.75 -0.52; O 0.18 2.61 -0.89; O -1.02 -2.66 -0.20; O 0.73 0.17 -2.79; O -1.15 0.14 2.80; O 2.83 0.87 -0.75; O -2.86 1.25 -0.18; O 2.15 0.34 2.32; Zn -1.29 -1.91 2.42; In 0.89 -3.14 -0.74; Zn -1.78 2.82 -0.79; O -2.85 -1.42 1.35"}, "cell's_gap_eV": {"r²SCAN": 1.52, "HSE06": 2.67, "DD-PBE0": 3.78, "HISS": 3.57, "HSE06, relaxed": 2.71}, "calculated_static_permittivity_in_the_correction": 11.0, "charges": [{"charge": "+1", "starting_structures": "28", "hydrogen_is": "H on metal", "hydrogen": [{"nearest_O_Å": 2.576, "its_metals": "Zn at 1.82 Å (3 O), In at 1.90 Å (4 O)", "Bader_charge_e": -0.42}], "from_the_chosen_site_Å": 0.34, "film's_change": {"furthest_move": "Zn by 1.09 Å", "move_over_0.5_Å": "2 Zn, 1 Ga, 1 In and 1 O", "bonds_broken": "1 Ga–O and 2 Zn–O", "bonds_made": "2 In–O, 1 Ga–O and 3 Zn–O"}, "atoms_within_3.5_Å_xyz": "H 0.00 0.00 0.00; Zn 0.55 0.87 1.50; In -1.59 -0.83 -0.63; O 0.47 2.42 -0.75; O -0.85 0.11 2.59; O -0.62 -2.72 -0.27; O -2.58 1.19 -0.32; Ga 1.63 1.47 -1.88; O 0.89 0.09 -2.89; Zn -1.03 -2.00 2.26; O -2.57 -1.48 1.18; O 2.42 0.24 2.10; Zn -1.49 2.73 -0.92; O 3.16 0.99 -1.08", "H's_wavenumbers_cm⁻¹": [1222, 825, 698], "formation_energy_eV": {"r²SCAN": 3.09, "HSE06": 3.2, "DD-PBE0": 3.72, "HISS": 3.87, "HSE06, relaxed": 3.25}, "of_which_the_images'_correction_in_r²SCAN_eV": 0.1, "a_lower_form_one_hop_away": {"hop": "from H on metal to a hydroxyl", "barrier_in_r²SCAN_eV": 0.74, "formation_energy_eV": {"r²SCAN": 2.66, "HSE06": 2.73, "DD-PBE0": 3.3, "HISS": 3.59, "HSE06, relaxed": 2.79}}, "to_add_for_a_free_energy_eV": {"for its H, against 0.05 bar of H₂": {"100 °C": 0.29}, "note": "Those two gases can't be in equilibrium together. In H₂, water sets a far lower potential for O, which wasn't calculated."}}, {"charge": "0", "starting_structures": "12, of which 6 gave electrons to the conduction band", "hydrogen_is": "H on metal", "hydrogen": [{"nearest_O_Å": 2.652, "its_metals": "Ga at 1.66 Å (3 O), Zn at 1.83 Å (3 O)", "Bader_charge_e": -0.47}], "trapped_electrons": {"of_the_highest_filled_level": "In with 4 O has 36% (and gains 0.54 e)"}, "from_the_chosen_site_Å": 0.57, "film's_change": {"furthest_move": "In by 1.07 Å", "move_over_0.5_Å": "3 In, 9 O, 1 Zn and 1 Ga", "bonds_broken": "3 In–O, 2 Ga–O and 2 Zn–O", "bonds_made": "3 In–O, 1 Ga–O and 3 Zn–O"}, "trapped_electrons'_Kohn–Sham_level_eV": {"r²SCAN": -0.42, "HSE06": -0.96, "DD-PBE0": -1.93, "HISS": -1.48, "HSE06, relaxed": -1.01}, "formation_energy_eV": {"r²SCAN": 3.94, "HSE06": 3.94, "DD-PBE0": 4.06, "HISS": 4.44, "HSE06, relaxed": 3.94}}, {"charge": "−1", "starting_structures": "62, of which 22 gave electrons to the conduction band, 3 trapped their charge elsewhere in the film and 2 went to another place or bonding", "hydrogen_is": "H on metal", "hydrogen": [{"nearest_O_Å": 2.63, "its_metals": "Zn at 1.71 Å (3 O), In at 2.15 Å (5 O)", "Bader_charge_e": -0.46}], "trapped_electrons": {"of_the_highest_filled_level": "In with 3 O has 27% (and gains 0.80 e), Zn with 3 O has 18% (and gains 0.30 e)", "closest_of_those_metals": "In–Zn at 2.67 Å, against 4.45 in the perfect film"}, "from_the_chosen_site_Å": 0.5, "film's_change": {"furthest_move": "O by 1.25 Å", "move_over_0.5_Å": "11 O, 2 Zn, 3 Ga and 2 In", "bonds_broken": "3 In–O, 3 Ga–O and 3 Zn–O", "bonds_made": "3 In–O, 3 Ga–O and 1 Zn–O"}, "atoms_within_3.5_Å_xyz": "H 0.00 0.00 0.00; Zn 0.58 0.75 1.42; In -1.63 -1.03 -0.95; O -2.43 0.94 -0.34; O 0.69 2.42 -0.99; O -0.69 -0.10 2.69; Zn -1.31 2.49 -0.96; Ga 1.97 1.32 -1.82; O -0.46 -2.84 -1.02; O -2.29 -1.72 1.08; O 1.25 -0.01 -2.89; O 2.41 0.12 2.03; In 1.69 -2.79 -0.44; Zn -0.92 -2.14 2.40; In -2.73 0.24 1.97; Zn 3.31 -0.84 0.40; O 1.37 2.64 1.82", "H's_wavenumbers_cm⁻¹": [1168, 769, 704], "trapped_electrons'_Kohn–Sham_level_eV": {"r²SCAN": -0.5, "HSE06": -1.16, "DD-PBE0": -2.13, "HISS": -1.66, "HSE06, relaxed": -1.18}, "formation_energy_eV": {"r²SCAN": 4.06, "HSE06": 3.88, "DD-PBE0": 3.55, "HISS": 4.16, "HSE06, relaxed": 3.86}, "of_which_the_images'_correction_in_r²SCAN_eV": 0.11, "to_add_for_a_free_energy_eV": {"note": "Those two gases can't be in equilibrium together. In H₂, water sets a far lower potential for O, which wasn't calculated."}}], "level_(+1/−1)_from_the_conduction_edge_eV": {"r²SCAN": 0.49, "HSE06": 0.34, "DD-PBE0": -0.09, "HISS": 0.14, "HSE06, relaxed": 0.3}, "that_level_with_the_lower_forms_one_hop_away_eV": {"r²SCAN": 0.7, "HSE06": 0.58, "DD-PBE0": 0.12, "HISS": 0.29, "HSE06, relaxed": 0.53}, "stable_charge_at_the_conduction_edge,_before_any_hop": {"r²SCAN": "+1", "HSE06": "+1", "DD-PBE0": "−1", "HISS": "+1", "HSE06, relaxed": "+1"}, "those_methods_agree_on_it": false, "formation_energy_of_this_site's_vacancy_with_no_H,_before_any_settling_elsewhere,_by_charge_eV": {"+2": {"r²SCAN": 3.39, "HSE06": 3.77, "DD-PBE0": 4.8, "HISS": 4.97, "HSE06, relaxed": 3.85}, "0": {"r²SCAN": 3.62, "HSE06": 3.62, "DD-PBE0": 3.81, "HISS": 4.34, "HSE06, relaxed": 3.62}}, "energy_of_filling_it_from_H₂,_for_each_H,_with_electrons_at_the_conduction_edge_eV": {"from charge 0 to +1": {"r²SCAN": -0.53, "HSE06": -0.42, "DD-PBE0": -0.09, "HISS": -0.47, "HSE06, relaxed": -0.37}, "from charge +2 to +1": {"r²SCAN": -0.31, "HSE06": -0.57, "DD-PBE0": -1.08, "HISS": -1.1, "HSE06, relaxed": -0.6}}, "repeats": [{"method": "Exact exchange with RPA correlation in our DFT code, on r²SCAN's orbitals, with a screening cutoff of 200 eV and at the same k-point and structures. The program warns of so coarse a mesh, but in one InGaZnO₄ cell a 2×2×2 one moved a level and two barriers by under 0.01 eV (about 1% of a barrier). The gap and the edge are G₀W₀'s, on r²SCAN, with a 2×2×2 mesh and a screening cutoff of 100 eV, and the images' correction is r²SCAN's.", "cell's_gap_eV": 3.17, "level_(+1/−1)_from_the_conduction_edge_eV": -0.07}], "notes": ["At charge +1, the film doesn't go back once the defect is undone, but in r²SCAN stays 0.27 eV over where it began.", "At charge 0, in r²SCAN, the highest filled level lies over the conduction edge or within 0.6 eV of it, so in a larger cell the band may take its electrons.", "At charge −1, the film doesn't go back once the defect is undone, but in r²SCAN stays 0.53 eV over where it began.", "In DD-PBE0, the other charge is the stable one after that hop."], "note_on_the_runs": "A run of rough relaxations has up to four, with the time of all and the steps of the longest.", "run_times": ["rough r²SCAN relaxations of a search, in our DFT code, 20 runs (168 atoms): 57 to 948 s each on 8 vCPUs (AMD EPYC, Intel Xeon).", "relaxations with a learned potential, and not DFT, 2 runs (168 atoms): 4 to 5 s each on one shared H100.", "rough r²SCAN relaxations of a search, in our DFT code, 33 runs (168 atoms): 161 to 1,231 s each on 4 vCPUs (AMD EPYC, Intel Xeon).", "r²SCAN relaxation and single point, in our DFT code, 6 runs (168 atoms): 217 to 450 s each on 8 vCPUs (AMD EPYC, Intel Xeon).", "single points in HSE06, DD-PBE0, HISS, with the search for lower states, in our DFT code, 2 runs (168 atoms): 45 to 48 s each on one H200.", "HSE06 relaxation and single point, in our DFT code, 2 runs (168 atoms): 27 to 30 s each on one H200.", "r²SCAN force constants by finite differences, in our DFT code, 3 runs (168 atoms): 172 to 253 s each on 8 vCPUs (AMD EPYC).", "single points in HSE06, DD-PBE0, HISS, with the search for lower states, in our DFT code, 2 runs (168 atoms): 44 to 136 s each on one H100.", "HSE06 relaxation and single point, in our DFT code, 2 runs (168 atoms): 27 to 66 s each on one H100.", "the molecule O₂ in each method, in our DFT code (2 atoms): 229 s on 8 vCPUs (AMD EPYC).", "the molecule H₂ in each method, in our DFT code (2 atoms): 53 s on one H200.", "single point with r²SCAN, then GW, in our DFT code (168 atoms): 100 s on one H200.", "single point with r²SCAN, then the RPA, in our DFT code (168 atoms): 97 s on one H200.", "single point with r²SCAN, then the RPA, in our DFT code (168 atoms): 298 s on one H100.", "single points in r²SCAN, HSE06, DD-PBE0, HISS, with the search for lower states, in our DFT code (168 atoms): 142 s on one H200.", "single points in HSE06, with the search for lower states, in our DFT code (168 atoms): 36 s on one H200."]}